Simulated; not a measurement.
{"formula": "Ta2PtS7", "space_group": "C2/m", "property": "one free layer's structure and bands, and the energy to peel it off the crystal", "method": {"name": "r²SCAN+rVV10, with HSE06 for the gap that is marked so", "program": "dft", "known_error": "In our tests its exfoliation energies lay within the wide scatter of measurements for three crystals and 35% under the one measurement for a fourth, the gaps of 11 monolayers were on average a fifth narrower than tunnelling spectra give on a substrate (which itself narrows them), and the ionisation energies of three dichalcogenides were within 0.15 eV of the usual values on a substrate, so that with the narrow gaps their affinities came out 0.4 to 0.6 eV too large, while wide-gap BN's ionisation energy was 1.5 eV too small. Those tests were all without HSE06."}, "notes": ["The layer's other figures leave out spin–orbit coupling.", "The shortest contact between the crystal's layers is S–S.", "The layer was relaxed with about 14 Å of vacuum between its images, keeping its symmetry, and wasn't tested for distortions or unstable vibrations. Its cell is converged to about 0.3% by its stress, with any steps made between relaxations in fixed cells.", "The space group and the ground state are the bulk crystal's, as are the sizes of the errors in the later notes, though their warnings about the method hold for the layer too."], "caution": "Some of these results are doubtful; see the notes after them.", "values": {"exfoliation_energy_meV_per_Å2": 21.2, "exfoliation_energy_meV_per_atom": 66, "layer_band_gap_eV": 0.24, "layer_gap_is_direct": true, "layer_valence_top_at": "Γ", "layer_conduction_bottom_at": "Γ", "layer_band_gap_hse06_eV": 0.6, "layer_band_gap_with_spin_orbit_eV": 0.21, "layer_ionisation_energy_eV": 5.79, "layer_electron_affinity_eV": 5.55, "layer_magnetic_order": "none", "layer_thickness_between_outermost_nuclei_Å": 5.51, "layer_strain_when_freed_percent": {"least": 0.1, "greatest": 0.6}, "layer_spacing_in_the_crystal_Å": 6.35, "shortest_contact_between_layers_Å": 3.39}, "structure": {"free_layer": {"layer_group_in_its_standard_setting": "p2_1/m11", "cell": {"a": 3.423, "b": 18.241, "gamma": 90.0}, "columns": ["element", "x", "y", "height_Å"], "atoms": [["Pt", 0.75, 0.2279, -0.584], ["Pt", 0.25, 0.7721, 0.584], ["Ta", 0.25, 0.4212, -1.1], ["Ta", 0.25, 0.0953, -0.093], ["Ta", 0.75, 0.9047, 0.093], ["Ta", 0.75, 0.5788, 1.1], ["S", 0.75, 0.4635, -2.754], ["S", 0.75, 0.3405, -2.159], ["S", 0.25, 0.1753, -1.956], ["S", 0.25, 0.8622, -1.431], ["S", 0.75, 0.0224, -1.327], ["S", 0.25, 0.5611, -0.704], ["S", 0.75, 0.6997, -0.378], ["S", 0.25, 0.3003, 0.378], ["S", 0.75, 0.4389, 0.704], ["S", 0.25, 0.9776, 1.327], ["S", 0.75, 0.1378, 1.431], ["S", 0.75, 0.8247, 1.956], ["S", 0.25, 0.6595, 2.159], ["S", 0.25, 0.5365, 2.754]], "relaxed_in": "r²SCAN+rVV10"}, "bulk_crystal": {"cell": {"a": 13.454, "b": 3.42, "c": 18.139, "beta": 109.27}, "sites": [["Pt", "4i", 0.1899, 0, 0.2128], ["Ta", "4i", 0.2654, 0, 0.9088], ["Ta", "4i", 0.3427, 0, 0.5989], ["S", "4i", 0.0297, 0, 0.4159], ["S", "4i", 0.0699, 0, 0.3004], ["S", "4i", 0.1425, 0, 0.9925], ["S", "4i", 0.2341, 0, 0.6961], ["S", "4i", 0.301, 0, 0.4493], ["S", "4i", 0.3514, 0, 0.167], ["S", "4i", 0.416, 0, 0.8682]], "relaxed_in": "r²SCAN+rVV10", "starting_structure": "a guess, made by putting other elements into another crystal's structure, and relaxing or resizing it with learned potentials"}}, "ground_state": {"method": "r²SCAN+rVV10", "program": "dft", "energy_above_hull_meV_per_atom": 37, "magnetic_order": "none"}, "notes_on_the_results": {"notes": ["Those differ slightly, which adds to the error of any difference between the runs, and can by itself fail a check.", "Where the edges lie is less sure than the gap, since other valleys may come close.", "In HSE06, by the DFT code, at the same positions and without spin–orbit coupling, the layer's gap is 0.60 eV, direct or nearly so. The crystal's gap in HSE06 is 0.17 eV.", "In the DFT code's r²SCAN+rVV10, the layer's gap is 0.21 eV with spin–orbit coupling and 0.24 eV without. The gaps alone don't show whether it has inverted the bands.", "The remaining notes are on the crystal's structure and ground state.", "The crystal's relaxation moved far from the starting structure.", "The ground state's bands, in r²SCAN+rVV10, touch or overlap only slightly, and that functional can close a real gap."]}, "run_times": {"this_property": ["r²SCAN+rVV10 single point, 13 runs (20 atoms): from 7 s (18 k-points, cell with vacuum) to 66 s (528 k-points) on 16 vCPUs, summing to 9.8 min.", "r²SCAN+rVV10 single point (20 atoms, 10 k-points, cell with vacuum): 26 s on 4 vCPUs (AMD EPYC).", "r²SCAN+rVV10 relaxation in a fixed cell, 4 runs (20 atoms, 48 k-points, cell with vacuum): from 23 s (6 steps) to 43 s (7 steps) on 16 vCPUs (AMD EPYC), summing to 2.3 min.", "r²SCAN+rVV10 single point with band energies, 4 runs (20 atoms, 18 k-points, cell with vacuum): from 14 s (bands at 13 k-points) to 33 s (bands at 56 k-points) on 16 vCPUs (AMD EPYC), summing to 85 s.", "HSE06 single point with band energies, 3 runs (20 atoms): from 23 s (5 k-points, bands at 1 k-point, cell with vacuum) to 48 s (5 k-points, bands at 9 k-points, cell with vacuum) on 32 vCPUs (AMD EPYC), summing to 1.7 min.", "HSE06 single point (20 atoms, 5 k-points, cell with vacuum): 21 s on 32 vCPUs (AMD EPYC).", "HSE06 single point (20 atoms, 48 k-points): 31 min on 32 vCPUs (AMD EPYC).", "HSE06 single point with band energies, 2 runs (20 atoms, 48 k-points): 44 s (bands at 5 k-points) and 47 s (bands at 10 k-points) on 32 vCPUs (AMD EPYC).", "r²SCAN+rVV10+SOC single point with band energies, 2 runs (20 atoms, 10 k-points, cell with vacuum): 31 s (with a search for the band edges over many further k-points) and 35 s (bands at 13 k-points) on 16 vCPUs (AMD EPYC).", "Together these used 23 vCPU-hours."]}}